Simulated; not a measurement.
{"material": "amorphous Ge₃₇Sb₃₃Se₃₀", "family": "selector and phase-change alloys", "design": {"base": "Ge", "second": "Se", "second_percent": 30, "third": "Sb", "third_percent": 33, "fourth": null, "fourth_percent": 0}, "nominal_atomic_percent": {"Ge": 37.0, "Sb": 33.0, "Se": 30.0}, "method": "One cell of this glass, which learned potentials quenched from the melt and DFT then relaxed. One cell's values scatter about the glass's. The melts were cooled under a load, which was chosen to bring six trial glasses near their measured densities. So fast a quench leaves more disorder than a real glass has, and the composition may really crystallise or unmix. VASP then calculated the cells in r²SCAN+rVV10 at one k-point, without spin. A cell counts as relaxed if no force is over 0.15 eV/Å. A learned potential proposes how the ions follow a strain or a field, and directions in which it slides are pinned. That can leave one cell's modulus a fifth too high. The moduli are Voigt's averages, an upper bound. Neighbours are counted within 0.4 Å of the sum of their covalent radii but not across four-membered rings, and their means are over the atoms. The mean bond length averages each kind of bond's median. The formation energy is from the elements' crystals and molecules, whose runs had their own cutoff and k-meshes, with no correction. The electrons' responses are plain r²SCAN's. The spectrum is of independent electrons on a finer mesh, with the empty bands raised by HSE06's shift. Tauc's line is fitted where α is 100,000 to 400,000 per cm. The index is at 1550 nm, from that spectrum alone. The index leaves out the defects' absorption, below the Tauc gap or under 0.25 eV in r²SCAN. A nearly gapless cell's index can be a fifth from the others'.", "check_against_measurements": {"summary": "Against measurements on chalcogenide films and glasses, this method's mean error, and its root-mean-square error in a change, were: density 3% low and 4% (32 cases, and 1 with no value); Young's modulus 14% low and 20% (32 cases); index 7% high and 11% (18 cases); dielectric constant κ 4% high and 24% (8 cases, and 2 with no value); Tauc gap 22% low and 29% (27 cases). Over amorphous materials of all sorts, they were 1% high and 2% for 50 bond lengths, and 1% high and 13% for 53 coordination numbers. Between like materials the Tauc gap did no better than predicting no change. There were too few cases to judge dielectric constant κ. No formation energy or thermal conductivity was compared.", "properties": {"density": {"bar": "met", "least_change_taken_as_resolved": "10%"}, "Young's modulus": {"bar": "missed, with an error in a change of 20%, against a bar of 13% and 44% for predicting no change", "least_change_taken_as_resolved": "22%"}, "refractive index": {"bar": "missed, with an error in a change of 11%, against a bar of 3.5% and 22% for predicting no change", "least_change_taken_as_resolved": "13%"}, "mean bond length": {"bar": "missed, with an error in a change of 2.7% among films, against a bar of 2% and 22% for predicting no change", "least_change_taken_as_resolved": "4%"}, "mean coordination number": {"bar": "missed, with an error in a change of 13% (15% among films), against a bar of 10% and 69% for predicting no change", "least_change_taken_as_resolved": "17%"}}, "failed": {"Tauc gap, between like materials": "an error in a change of 29%, against a bar of 9% and 24% for predicting no change"}}, "atoms_in_the_cell": {"Ge": 38, "Sb": 34, "Se": 31}, "density_g_per_cm3": 5.319, "youngs_modulus_gpa": 32.457, "mean_coordination": 3.165, "mean_bond_length_angstrom": 2.615, "formation_energy_ev_per_atom": -0.003, "bulk_modulus_gpa": 26.908, "shear_modulus_gpa": 12.493, "failures": [], "structure_from_the_learned_potential": {"cubic_cell_side_angstrom": 14.271, "positions_angstrom": {"Ge": [[0.563, 13.421, 10.595], [3.966, 5.301, 11.834], [3.51, 0.586, 2.434], [0.183, 11.862, 7.127], [2.533, 2.131, 11.919], [10.976, 9.433, 2.322], [2.086, 14.045, 12.465], [5.821, 0.884, 7.519], [13.499, 1.239, 7.379], [9.828, 6.771, 6.485], [1.486, 3.085, 3.806], [4.819, 4.208, 4.397], [6.174, 12.082, 12.647], [13.672, 12.318, 4.829], [3.444, 10.126, 7.731], [4.641, 1.977, 5.584], [1.498, 5.176, 11.402], [11.767, 3.863, 8.864], [3.114, 5.96, 5.207], [10.338, 0.655, 5.372], [6.639, 2.569, 10.495], [11.868, 4.378, 11.285], [11.976, 6.097, 3.992], [9.58, 0.433, 7.835], [12.728, 7.615, 2.233], [3.313, 8.654, 11.109], [12.837, 0.357, 5.178], [4.946, 10.565, 11.148], [12.409, 3.814, 4.806], [1.149, 12.169, 1.226], [11.615, 1.344, 8.984], [7.199, 8.49, 1.813], [4.148, 13.122, 13.522], [12.937, 2.485, 12.416], [11.67, 11.348, 3.749], [9.662, 6.084, 3.102], [12.855, 10.283, 9.922], [9.587, 2.23, 13.397]], "Sb": [[10.347, 11.208, 0.269], [1.423, 14.065, 8.135], [4.124, 8.245, 4.184], [8.655, 8.579, 13.859], [13.414, 2.006, 3.115], [1.475, 3.149, 9.684], [6.366, 7.958, 5.949], [11.342, 13.32, 2.004], [5.694, 5.225, 9.81], [8.922, 8.481, 3.805], [7.35, 14.015, 11.141], [12.407, 0.092, 11.274], [9.74, 6.046, 0.365], [0.865, 8.776, 2.273], [7.845, 12.207, 4.531], [8.921, 0.134, 3.084], [4.454, 7.468, 13.273], [7.163, 4.901, 14.047], [6.269, 12.501, 7.384], [6.961, 9.322, 10.006], [13.807, 3.938, 7.122], [7.648, 4.412, 3.672], [4.795, 7.929, 8.622], [7.672, 12.401, 0.669], [5.84, 6.155, 2.071], [3.76, 3.937, 8.151], [12.195, 6.642, 12.681], [8.642, 12.448, 9.046], [4.033, 12.212, 9.285], [6.104, 10.845, 2.464], [10.412, 7.766, 10.096], [0.444, 7.644, 11.519], [13.55, 5.599, 0.69], [13.203, 7.795, 9.022]], "Se": [[9.416, 8.743, 7.889], [9.827, 5.173, 8.512], [3.242, 11.28, 0.502], [12.321, 11.864, 8.219], [6.909, 7.493, 12.032], [9.417, 14.199, 12.715], [13.863, 10.465, 0.715], [1.036, 5.433, 4.148], [7.984, 2.645, 0.839], [11.694, 2.446, 0.211], [4.495, 3.168, 12.865], [2.503, 6.216, 7.505], [5.109, 0.534, 0.557], [7.812, 2.198, 8.016], [10.908, 10.183, 11.241], [5.44, 0.405, 3.995], [1.12, 9.653, 7.392], [10.193, 3.095, 5.363], [10.095, 11.413, 5.554], [9.502, 3.74, 11.552], [0.496, 11.097, 11.144], [4.639, 1.322, 9.574], [4.209, 10.562, 5.517], [1.547, 6.942, 0.506], [3.315, 3.157, 2.322], [2.23, 1.763, 5.7], [12.111, 7.472, 5.911], [1.445, 12.307, 3.596], [0.63, 14.215, 0.118], [6.781, 5.359, 6.04], [0.852, 3.453, 13.236]]}}, "structure_relaxed_by_dft": {"cubic_cell_side_angstrom": 14.29, "positions_angstrom": {"Ge": [[0.698, 13.443, 10.601], [4.104, 5.274, 11.866], [3.562, 0.347, 2.302], [0.098, 11.887, 7.096], [2.699, 2.085, 11.964], [10.955, 9.554, 2.332], [2.311, 13.972, 12.445], [5.908, 0.827, 7.447], [13.587, 1.223, 7.452], [9.577, 6.885, 6.678], [1.436, 2.97, 3.856], [4.806, 4.015, 4.074], [6.407, 11.709, 12.653], [13.639, 12.421, 4.815], [3.253, 9.955, 7.457], [4.692, 1.919, 5.498], [1.637, 5.143, 11.405], [11.803, 3.887, 8.911], [3.21, 5.807, 5.052], [10.302, 0.712, 5.516], [6.838, 2.477, 10.391], [11.991, 4.397, 11.339], [11.87, 6.242, 4.183], [9.637, 0.455, 7.962], [12.731, 7.687, 2.394], [3.184, 8.316, 10.796], [12.76, 0.399, 5.282], [3.821, 10.614, 11.41], [12.363, 3.912, 4.925], [1.303, 12.302, 1.34], [11.7, 1.363, 9.068], [7.151, 8.625, 1.646], [4.372, 12.937, 13.462], [13.085, 2.505, 12.439], [11.633, 11.446, 3.775], [9.639, 6.189, 3.144], [12.883, 10.312, 9.992], [9.707, 2.189, 13.372]], "Sb": [[10.353, 11.384, 0.343], [1.511, 13.971, 8.093], [4.305, 8.082, 4.039], [8.651, 8.746, 13.746], [13.321, 2.028, 3.261], [1.578, 3.122, 9.719], [6.413, 7.786, 5.955], [11.235, 13.512, 2.131], [5.792, 5.24, 9.802], [8.842, 8.616, 3.698], [7.358, 13.994, 11.276], [12.572, 0.102, 11.337], [9.842, 6.271, 0.406], [0.886, 8.821, 2.473], [7.941, 12.128, 4.605], [8.772, 0.227, 3.279], [4.526, 7.601, 13.096], [7.408, 4.982, 13.828], [6.392, 12.435, 7.202], [6.09, 10.031, 9.897], [13.868, 3.926, 7.197], [7.662, 4.444, 3.531], [4.668, 7.845, 8.436], [7.669, 12.592, 0.759], [5.95, 6.163, 1.814], [3.88, 3.824, 8.16], [12.231, 6.631, 12.844], [8.616, 12.511, 9.086], [3.966, 11.953, 9.044], [6.062, 10.971, 2.433], [10.457, 7.734, 10.313], [0.553, 7.558, 11.533], [13.663, 5.685, 0.862], [13.219, 7.774, 9.093]], "Se": [[9.044, 8.653, 8.33], [9.844, 5.24, 8.629], [3.346, 11.261, 0.621], [12.317, 11.938, 8.341], [6.922, 7.716, 11.966], [9.577, 14.179, 12.702], [13.983, 10.592, 0.971], [1.066, 5.347, 4.072], [8.043, 2.679, 0.704], [11.77, 2.493, 0.194], [4.639, 3.126, 12.885], [2.583, 6.079, 7.398], [5.22, 0.44, 0.492], [7.862, 2.242, 7.973], [10.978, 10.195, 11.362], [5.274, 0.068, 4.097], [0.902, 9.623, 7.163], [10.156, 3.183, 5.506], [10.242, 11.546, 5.708], [9.633, 3.665, 11.508], [0.5, 11.127, 11.214], [4.765, 1.222, 9.565], [4.055, 10.444, 5.29], [1.592, 7.075, 0.643], [3.132, 2.878, 2.2], [2.255, 1.792, 5.774], [11.83, 7.69, 6.054], [1.369, 13.042, 3.62], [0.856, 14.27, 0.066], [6.683, 5.17, 5.913], [0.948, 3.444, 13.277]]}}, "run_times": ["melt and quench on a learned NEP in LAMMPS, and an anneal on PET-MAD-S 1.6, 6 runs (97 to 103 atoms): 956 to 1,255 s each on 4 vCPUs (AMD EPYC).", "r²SCAN+rVV10 relaxation in VASP, 6 runs (97 to 103 atoms): 466 to 1,621 s each on 16 vCPUs (AMD EPYC, Intel Xeon).", "a step, with no result, 4 runs: 59 to 5,056 s each on 16 vCPUs (AMD EPYC, Intel Xeon).", "r²SCAN+rVV10 elastic constants in VASP, 6 runs (97 to 103 atoms): 601 to 1,697 s each on 16 vCPUs (AMD EPYC, Intel Xeon).", "HSE06 levels in VASP, 4 runs (97 to 103 atoms): 131 to 219 s each on 16 vCPUs (AMD EPYC, Intel Xeon).", "r²SCAN optical spectrum in VASP, 4 runs (97 to 103 atoms): 384 to 558 s each on 16 vCPUs (AMD EPYC)."]}